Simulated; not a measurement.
{"material": "amorphous Lu₂O₃ on GaN", "family": "amorphous insulators on GaN and silicon carbide", "design": {"channel": "GaN", "host": "Lu", "guest": null, "share": 0.3, "nitrogen": 0}, "what": "one periodic stack of amorphous Lu₂O₃ and GaN(0001), with two interfaces", "formula": "Ga120Lu42H18N120O72", "method": "Quenched from the melt with the learned potential PET-MAD, and partly relaxed in r²SCAN with the channel's inner planes held. The barriers use this stack's line-up, HSE06 edges for the channel, and dielectric-dependent PBE0 edges for the vibrating glass. The channel is two mirrored halves, whose backs are capped with hydrogen and face each other across a gap.", "check_against_measurements": {"summary": "Barriers for holes were compared with 18 photoemission values from three groups, mostly of simple oxides on GaN. A change of insulator within one group's values was 0.63 eV off, against 1.03 eV for predicting no change, but among the metal oxides alone it was hardly better than predicting no change. Barriers for electrons failed the same check (1.6 eV off, no better than no change), and oxynitrides, the interface's own dipole and the other properties are unchecked.", "properties": {"barrier for holes": {"bar": "missed, with an error in a change of 0.63 eV, where 0.5 was allowed and predicting no change gives 1.03", "least_change_taken_as_resolved": "0.65 eV"}}, "failed": {"barrier for electrons": "an error in a change of 1.63 eV, against a bar of 0.50 and 1.60 for predicting no change"}}, "known_limit": "Against 12 measured cases on GaN and SiC, ten of this method's conduction edges were within about 0.8 eV, as often high as low. MgO's was about 3 eV too low, and that of an oxide of Al and Ti 1.5 eV too high. So a change in the barrier for electrons between insulators was no better than predicting none.", "caveats": ["By our own rule, a cell is partly crystallised if its cations' strongest Bragg peak is over half a perfect crystal's. Glassy ones have 0.15 to 0.4 of it, and some lie between.", "The hybrid's gaps of these glasses can miss those of real films by about 2 eV either way. Silica's is 9.9 eV against a measured 8.9 (Afanas'ev and Stesmans, 2000), and MgO's barriers on GaN are 2.3 eV for holes and 0.1 for electrons, against a measured 1.2 and 2.8 (Supardan and colleagues, 2019)."], "quench_ps": 13.8, "partly_crystallised": false, "strongest_bragg_peak_of_the_cations": 0.261, "barriers_ev": {"electrons": 1.313, "holes": 1.028}, "r2scan_gap_at_one_k_point_ev": 2.379, "largest_force_left_ev_angstrom": 0.141, "structure_from_learned_potential": {"lattice_angstrom": [[9.567, 5.524, 0.0], [-9.567, 5.524, 0.0], [0.0, 0.0, 45.202]], "sites_fractional": [["Ga", 0.9999, 0.5027, 0.6208], ["Ga", 0.1598, 0.8334, 0.6203], ["Ga", 0.0026, 0.0022, 0.6227], ["Ga", 0.1703, 0.3349, 0.6207], ["Ga", 0.3311, 0.6696, 0.6205], ["Ga", 0.341, 0.171, 0.6213], ["Ga", 0.4963, 0.5046, 0.6201], ["Ga", 0.6654, 0.8344, 0.6116], ["Ga", 0.5029, 0.0031, 0.6184], ["Ga", 0.6703, 0.3375, 0.6196], ["Ga", 0.827, 0.6648, 0.6203], ["Ga", 0.8332, 0.1695, 0.6224], ["N", 0.1656, 0.6694, 0.6063], ["N", 0.3316, 0.9993, 0.6067], ["N", 0.1692, 0.1669, 0.6071], ["N", 0.3308, 0.5039, 0.6059], ["N", 0.4982, 0.8332, 0.6049], ["N", 0.5029, 0.34, 0.6062], ["N", 0.664, 0.6675, 0.6049], ["N", 0.8346, 0.0032, 0.6074], ["N", 0.6702, 0.1695, 0.6058], ["N", 0.8357, 0.5033, 0.6055], ["N", 0.9945, 0.8345, 0.6067], ["N", 0.0005, 0.3338, 0.6076], ["Ga", 0.1661, 0.6668, 0.5633], ["Ga", 0.3323, 0.0, 0.5634], ["Ga", 0.1675, 0.1668, 0.5638], ["Ga", 0.3328, 0.5003, 0.5631], ["Ga", 0.4976, 0.8328, 0.5617], ["Ga", 0.5002, 0.3338, 0.5633], ["Ga", 0.6665, 0.6645, 0.5618], ["Ga", 0.8363, 0.0031, 0.5628], ["Ga", 0.6679, 0.1676, 0.563], ["Ga", 0.834, 0.5002, 0.563], ["Ga", 0.9993, 0.8336, 0.5635], ["Ga", 0.0003, 0.3338, 0.5639], ["N", 0.0, 0.5, 0.5491], ["N", 0.1667, 0.8333, 0.5491], ["N", 0.0, 0.0, 0.5491], ["N", 0.1667, 0.3333, 0.5491], ["N", 0.3333, 0.6667, 0.5491], ["N", 0.3333, 0.1667, 0.5491], ["N", 0.5, 0.5, 0.5491], ["N", 0.6667, 0.8333, 0.5491], ["N", 0.5, 0.0, 0.5491], ["N", 0.6667, 0.3333, 0.5491], ["N", 0.8333, 0.6667, 0.5491], ["N", 0.8333, 0.1667, 0.5491], ["Ga", 0.0, 0.5, 0.5058], ["Ga", 0.1667, 0.8333, 0.5058], ["Ga", 0.0, 0.0, 0.5058], ["Ga", 0.1667, 0.3333, 0.5058], ["Ga", 0.3333, 0.6667, 0.5058], ["Ga", 0.3333, 0.1667, 0.5058], ["Ga", 0.5, 0.5, 0.5058], ["Ga", 0.6667, 0.8333, 0.5058], ["Ga", 0.5, 0.0, 0.5058], ["Ga", 0.6667, 0.3333, 0.5058], ["Ga", 0.8333, 0.6667, 0.5058], ["Ga", 0.8333, 0.1667, 0.5058], ["N", 0.1667, 0.6667, 0.4916], ["N", 0.3333, 1.0, 0.4916], ["N", 0.1667, 0.1667, 0.4916], ["N", 0.3333, 0.5, 0.4916], ["N", 0.5, 0.8333, 0.4916], ["N", 0.5, 0.3333, 0.4916], ["N", 0.6667, 0.6667, 0.4916], ["N", 0.8333, 1.0, 0.4916], ["N", 0.6667, 0.1667, 0.4916], ["N", 0.8333, 0.5, 0.4916], ["N", 0.0, 0.8333, 0.4916], ["N", 1.0, 0.3333, 0.4916], ["Ga", 0.1667, 0.6667, 0.4483], ["Ga", 0.3333, 1.0, 0.4483], ["Ga", 0.1667, 0.1667, 0.4483], ["Ga", 0.3333, 0.5, 0.4483], ["Ga", 0.5, 0.8333, 0.4483], ["Ga", 0.5, 0.3333, 0.4483], ["Ga", 0.6667, 0.6667, 0.4483], ["Ga", 0.8333, 1.0, 0.4483], ["Ga", 0.6667, 0.1667, 0.4483], ["Ga", 0.8333, 0.5, 0.4483], ["Ga", 0.0, 0.8333, 0.4483], ["Ga", 1.0, 0.3333, 0.4483], ["N", 0.0, 0.5, 0.4342], ["N", 0.1667, 0.8333, 0.4342], ["N", 0.0, 0.0, 0.4342], ["N", 0.1667, 0.3333, 0.4342], ["N", 0.3333, 0.6667, 0.4342], ["N", 0.3333, 0.1667, 0.4342], ["N", 0.5, 0.5, 0.4342], ["N", 0.6667, 0.8333, 0.4342], ["N", 0.5, 0.0, 0.4342], ["N", 0.6667, 0.3333, 0.4342], ["N", 0.8333, 0.6667, 0.4342], ["N", 0.8333, 0.1667, 0.4342], ["Ga", 0.0, 0.5, 0.3909], ["Ga", 0.1667, 0.8333, 0.3909], ["Ga", 0.0, 0.0, 0.3909], ["Ga", 0.1667, 0.3333, 0.3909], ["Ga", 0.3333, 0.6667, 0.3909], ["Ga", 0.3333, 0.1667, 0.3909], ["Ga", 0.5, 0.5, 0.3909], ["Ga", 0.6667, 0.8333, 0.3909], ["Ga", 0.5, 0.0, 0.3909], ["Ga", 0.6667, 0.3333, 0.3909], ["Ga", 0.8333, 0.6667, 0.3909], ["Ga", 0.8333, 0.1667, 0.3909], ["N", 0.1667, 0.6667, 0.3767], ["N", 0.3333, 1.0, 0.3767], ["N", 0.1667, 0.1667, 0.3767], ["N", 0.3333, 0.5, 0.3767], ["N", 0.5, 0.8333, 0.3767], ["N", 0.5, 0.3333, 0.3767], ["N", 0.6667, 0.6667, 0.3767], ["N", 0.8333, 1.0, 0.3767], ["N", 0.6667, 0.1667, 0.3767], ["N", 0.8333, 0.5, 0.3767], ["N", 0.0, 0.8333, 0.3767], ["N", 1.0, 0.3333, 0.3767], ["H", 0.3333, 1.0, 0.3542], ["H", 0.1667, 0.1667, 0.3542], ["H", 0.3333, 0.5, 0.3542], ["H", 0.5, 0.8333, 0.3542], ["H", 0.6667, 0.6667, 0.3542], ["H", 0.6667, 0.1667, 0.3542], ["H", 0.8333, 0.5, 0.3542], ["H", 0.0, 0.8333, 0.3542], ["H", 1.0, 0.3333, 0.3542], ["Ga", 0.0091, 0.5013, 0.0001], ["Ga", 0.1613, 0.8319, 0.9991], ["Ga", 0.0013, 0.0023, 0.0091], ["Ga", 0.1646, 0.3313, 0.9997], ["Ga", 0.3405, 0.6685, 0.9965], ["Ga", 0.3371, 0.1681, 0.9989], ["Ga", 0.4999, 0.4996, 1.0], ["Ga", 0.67, 0.8396, 0.0005], ["Ga", 0.4965, 0.999, 0.0028], ["Ga", 0.6692, 0.3338, 0.9994], ["Ga", 0.8288, 0.6656, 0.9989], ["Ga", 0.8327, 0.1712, 0.0019], ["N", 0.174, 0.6716, 0.0128], ["N", 0.3273, 0.9991, 0.0143], ["N", 0.1714, 0.1675, 0.0147], ["N", 0.3314, 0.499, 0.0133], ["N", 0.5003, 0.8325, 0.0145], ["N", 0.5011, 0.3329, 0.014], ["N", 0.6663, 0.6695, 0.0141], ["N", 0.8357, 0.0049, 0.0155], ["N", 0.6641, 0.1673, 0.0154], ["N", 0.8388, 0.5028, 0.0131], ["N", 0.9956, 0.8314, 0.0148], ["N", 0.0016, 0.334, 0.0154], ["Ga", 0.1687, 0.6674, 0.0566], ["Ga", 0.3321, 0.0, 0.0574], ["Ga", 0.17, 0.1693, 0.0584], ["Ga", 0.3334, 0.5008, 0.0567], ["Ga", 0.4991, 0.8321, 0.0574], ["Ga", 0.5006, 0.3334, 0.0571], ["Ga", 0.6667, 0.6668, 0.0572], ["Ga", 0.8315, 0.0003, 0.059], ["Ga", 0.6661, 0.1674, 0.058], ["Ga", 0.8341, 0.5, 0.0568], ["Ga", 0.9995, 0.8306, 0.0584], ["Ga", 0.0006, 0.3339, 0.0579], ["N", 0.0, 0.5, 0.0716], ["N", 0.1667, 0.8333, 0.0716], ["N", 0.0, 0.0, 0.0716], ["N", 0.1667, 0.3333, 0.0716], ["N", 0.3333, 0.6667, 0.0716], ["N", 0.3333, 0.1667, 0.0716], ["N", 0.5, 0.5, 0.0716], ["N", 0.6667, 0.8333, 0.0716], ["N", 0.5, 0.0, 0.0716], ["N", 0.6667, 0.3333, 0.0716], ["N", 0.8333, 0.6667, 0.0716], ["N", 0.8333, 0.1667, 0.0716], ["Ga", 0.0, 0.5, 0.1149], ["Ga", 0.1667, 0.8333, 0.1149], ["Ga", 0.0, 0.0, 0.1149], ["Ga", 0.1667, 0.3333, 0.1149], ["Ga", 0.3333, 0.6667, 0.1149], ["Ga", 0.3333, 0.1667, 0.1149], ["Ga", 0.5, 0.5, 0.1149], ["Ga", 0.6667, 0.8333, 0.1149], ["Ga", 0.5, 0.0, 0.1149], ["Ga", 0.6667, 0.3333, 0.1149], ["Ga", 0.8333, 0.6667, 0.1149], ["Ga", 0.8333, 0.1667, 0.1149], ["N", 0.1667, 0.6667, 0.1291], ["N", 0.3333, 1.0, 0.1291], ["N", 0.1667, 0.1667, 0.1291], ["N", 0.3333, 0.5, 0.1291], ["N", 0.5, 0.8333, 0.1291], ["N", 0.5, 0.3333, 0.1291], ["N", 0.6667, 0.6667, 0.1291], ["N", 0.8333, 1.0, 0.1291], ["N", 0.6667, 0.1667, 0.1291], ["N", 0.8333, 0.5, 0.1291], ["N", 0.0, 0.8333, 0.1291], ["N", 1.0, 0.3333, 0.1291], ["Ga", 0.1667, 0.6667, 0.1724], ["Ga", 0.3333, 1.0, 0.1724], ["Ga", 0.1667, 0.1667, 0.1724], ["Ga", 0.3333, 0.5, 0.1724], ["Ga", 0.5, 0.8333, 0.1724], ["Ga", 0.5, 0.3333, 0.1724], ["Ga", 0.6667, 0.6667, 0.1724], ["Ga", 0.8333, 1.0, 0.1724], ["Ga", 0.6667, 0.1667, 0.1724], ["Ga", 0.8333, 0.5, 0.1724], ["Ga", 0.0, 0.8333, 0.1724], ["Ga", 1.0, 0.3333, 0.1724], ["N", 0.0, 0.5, 0.1865], ["N", 0.1667, 0.8333, 0.1865], ["N", 0.0, 0.0, 0.1865], ["N", 0.1667, 0.3333, 0.1865], ["N", 0.3333, 0.6667, 0.1865], ["N", 0.3333, 0.1667, 0.1865], ["N", 0.5, 0.5, 0.1865], ["N", 0.6667, 0.8333, 0.1865], ["N", 0.5, 0.0, 0.1865], ["N", 0.6667, 0.3333, 0.1865], ["N", 0.8333, 0.6667, 0.1865], ["N", 0.8333, 0.1667, 0.1865], ["Ga", 0.0, 0.5, 0.2298], ["Ga", 0.1667, 0.8333, 0.2298], ["Ga", 0.0, 0.0, 0.2298], ["Ga", 0.1667, 0.3333, 0.2298], ["Ga", 0.3333, 0.6667, 0.2298], ["Ga", 0.3333, 0.1667, 0.2298], ["Ga", 0.5, 0.5, 0.2298], ["Ga", 0.6667, 0.8333, 0.2298], ["Ga", 0.5, 0.0, 0.2298], ["Ga", 0.6667, 0.3333, 0.2298], ["Ga", 0.8333, 0.6667, 0.2298], ["Ga", 0.8333, 0.1667, 0.2298], ["N", 0.1667, 0.6667, 0.244], ["N", 0.3333, 1.0, 0.244], ["N", 0.1667, 0.1667, 0.244], ["N", 0.3333, 0.5, 0.244], ["N", 0.5, 0.8333, 0.244], ["N", 0.5, 0.3333, 0.244], ["N", 0.6667, 0.6667, 0.244], ["N", 0.8333, 1.0, 0.244], ["N", 0.6667, 0.1667, 0.244], ["N", 0.8333, 0.5, 0.244], ["N", 0.0, 0.8333, 0.244], ["N", 1.0, 0.3333, 0.244], ["H", 0.3333, 1.0, 0.2666], ["H", 0.1667, 0.1667, 0.2666], ["H", 0.3333, 0.5, 0.2666], ["H", 0.5, 0.8333, 0.2666], ["H", 0.6667, 0.6667, 0.2666], ["H", 0.6667, 0.1667, 0.2666], ["H", 0.8333, 0.5, 0.2666], ["H", 0.0, 0.8333, 0.2666], ["H", 1.0, 0.3333, 0.2666], ["O", 0.209, 0.4766, 0.7162], ["O", 0.8665, 0.8908, 0.7316], ["O", 0.0086, 0.5183, 0.8447], ["O", 0.7586, 0.8309, 0.7973], ["O", 0.7901, 0.1554, 0.8998], ["O", 0.5861, 0.8631, 0.9049], ["Lu", 0.6455, 0.1614, 0.6868], ["Lu", 0.6439, 0.0269, 0.9364], ["O", 0.267, 0.7549, 0.7245], ["Lu", 0.8469, 0.9963, 0.6944], ["O", 0.6782, 0.3351, 0.6596], ["O", 0.6874, 0.8741, 0.9607], ["Lu", 0.963, 0.8492, 0.9291], ["O", 0.184, 0.3399, 0.6614], ["O", 0.3673, 0.6663, 0.9554], ["O", 0.4936, 0.531, 0.66], ["O", 0.0123, 0.174, 0.7158], ["Lu", 0.8103, 0.9793, 0.8837], ["O", 0.9702, 0.1467, 0.783], ["Lu", 0.7595, 0.4487, 0.745], ["Lu", 0.4659, 0.8814, 0.8707], ["O", 0.0859, 0.9285, 0.783], ["O", 0.6924, 0.569, 0.7192], ["Lu", 0.8675, 0.5102, 0.9369], ["Lu", 0.5375, 0.4195, 0.8076], ["Lu", 0.6288, 0.1909, 0.808], ["O", 0.4775, 0.993, 0.9627], ["Lu", 0.3222, 0.4313, 0.7521], ["O", 0.351, 0.2544, 0.8358], ["O", 0.1323, 0.8401, 0.959], ["Lu", 0.8539, 0.2034, 0.7524], ["O", 0.3409, 0.1705, 0.9566], ["O", 0.1186, 0.6799, 0.7873], ["O", 0.8378, 0.1674, 0.6641], ["O", 0.259, 0.2366, 0.7718], ["O", 0.9426, 0.6773, 0.9044], ["O", 0.0027, 0.5088, 0.6619], ["O", 0.2629, 0.7232, 0.8905], ["O", 0.2194, 0.4048, 0.8383], ["Lu", 0.0514, 0.0585, 0.7518], ["Lu", 0.7253, 0.5996, 0.8775], ["Lu", 0.8202, 0.3343, 0.8722], ["O", 0.1365, 0.8204, 0.6616], ["O", 0.68, 0.3479, 0.9588], ["O", 0.4918, 0.5636, 0.7815], ["Lu", 0.2012, 0.5634, 0.9241], ["O", 0.1674, 0.4497, 0.7769], ["Lu", 0.3304, 0.088, 0.8677], ["O", 0.6904, 0.3861, 0.8336], ["O", 0.913, 0.3785, 0.7227], ["O", 0.1344, 0.2869, 0.9608], ["O", 0.4548, 0.0343, 0.8982], ["O", 0.1931, 0.0287, 0.7226], ["Lu", 0.3951, 0.5939, 0.6913], ["Lu", 0.0767, 0.7072, 0.8707], ["O", 0.8149, 0.1752, 0.9621], ["Lu", 0.8779, 0.5307, 0.8102], ["Lu", 0.6962, 0.7084, 0.7519], ["O", 0.71, 0.4175, 0.8997], ["Lu", 0.5698, 0.6937, 0.9344], ["O", 0.9789, 0.6498, 0.7303], ["Lu", 0.3272, 0.8685, 0.6819], ["O", 0.3707, 0.2566, 0.897], ["O", 0.0043, 0.0163, 0.6632], ["O", 0.887, 0.6817, 0.8432], ["O", 0.9746, 0.0673, 0.9191], ["Lu", 0.8008, 0.0388, 0.8139], ["O", 0.5093, 0.5019, 0.9599], ["Lu", 0.3654, 0.4171, 0.8718], ["O", 0.7903, 0.1989, 0.8359], ["Lu", 0.0235, 0.3514, 0.6857], ["O", 0.3412, 0.6988, 0.661], ["O", 0.9722, 0.0449, 0.8414], ["O", 0.4566, 0.0362, 0.8359], ["Lu", 0.4132, 0.1721, 0.7406], ["O", 0.98, 0.4412, 0.9054], ["O", 0.5163, 0.9937, 0.6581], ["Lu", 0.2029, 0.1764, 0.6857], ["O", 0.6104, 0.2922, 0.7171], ["O", 0.2091, 0.3872, 0.9058], ["O", 0.1686, 0.9859, 0.905], ["O", 0.4551, 0.0265, 0.713], ["O", 0.3683, 0.7441, 0.8248], ["Lu", 0.5785, 0.4256, 0.685], ["O", 0.6524, 0.8953, 0.8471], ["Lu", 0.316, 0.9789, 0.9359], ["Lu", 0.1954, 0.1948, 0.9262], ["O", 0.5254, 0.7298, 0.7272], ["O", 0.3793, 0.3413, 0.7144], ["O", 0.365, 0.1842, 0.6614], ["O", 0.7131, 0.0554, 0.7193], ["O", 0.3658, 0.9729, 0.7681], ["Lu", 0.555, 0.7176, 0.8182], ["O", 0.5559, 0.563, 0.8438], ["O", 0.0339, 0.4953, 0.9594], ["O", 0.8419, 0.3623, 0.7797], ["O", 0.7938, 0.6405, 0.6598], ["O", 0.7836, 0.79, 0.9004], ["Lu", 0.5321, 0.3647, 0.9309], ["O", 0.6639, 0.0488, 0.7791], ["O", 0.5551, 0.2869, 0.7758], ["O", 0.8318, 0.6717, 0.9582], ["O", 0.1636, 0.897, 0.8434], ["Lu", 0.9686, 0.2653, 0.9308], ["Lu", 0.5108, 0.9166, 0.7428], ["Lu", 0.1029, 0.5497, 0.7448], ["O", 0.5347, 0.5348, 0.9024], ["Lu", 0.958, 0.8659, 0.8201], ["O", 0.7526, 0.5767, 0.7816], ["Lu", 0.1794, 0.5467, 0.8175], ["Lu", 0.1518, 0.8422, 0.7476], ["Lu", 0.1587, 0.2239, 0.8146], ["Lu", 0.2898, 0.8823, 0.8093], ["Lu", 0.9577, 0.6533, 0.6831]]}, "structure_after_r2scan": {"lattice_angstrom": [[9.567, 5.524, 0.0], [-9.567, 5.524, 0.0], [0.0, 0.0, 45.202]], "sites_fractional": [["Ga", 0.9986, 0.4998, 0.6213], ["Ga", 0.1566, 0.8288, 0.6215], ["Ga", 0.002, 0.0001, 0.6222], ["Ga", 0.1697, 0.3323, 0.6211], ["Ga", 0.3305, 0.6657, 0.6206], ["Ga", 0.3397, 0.1688, 0.6214], ["Ga", 0.4971, 0.5016, 0.62], ["Ga", 0.6642, 0.8314, 0.612], ["Ga", 0.4992, 0.9992, 0.6186], ["Ga", 0.6703, 0.3348, 0.6205], ["Ga", 0.8287, 0.6677, 0.6202], ["Ga", 0.8305, 0.1643, 0.6223], ["N", 0.1648, 0.6666, 0.6067], ["N", 0.3282, 0.9957, 0.6071], ["N", 0.169, 0.1657, 0.607], ["N", 0.3307, 0.5007, 0.606], ["N", 0.497, 0.8305, 0.605], ["N", 0.5033, 0.3368, 0.6063], ["N", 0.663, 0.6649, 0.6046], ["N", 0.8337, 1.0, 0.607], ["N", 0.6678, 0.1661, 0.6061], ["N", 0.8349, 0.5026, 0.6061], ["N", 0.9967, 0.8344, 0.6063], ["N", 0.999, 0.3308, 0.6078], ["Ga", 0.166, 0.6667, 0.5637], ["Ga", 0.3316, 0.9995, 0.5638], ["Ga", 0.1675, 0.1667, 0.5639], ["Ga", 0.3327, 0.4999, 0.5633], ["Ga", 0.4976, 0.8327, 0.5619], ["Ga", 0.5004, 0.3335, 0.5635], ["Ga", 0.6663, 0.6643, 0.5618], ["Ga", 0.836, 0.0026, 0.5629], ["Ga", 0.6676, 0.1674, 0.5633], ["Ga", 0.8338, 0.5001, 0.5635], ["Ga", 1.0, 0.8337, 0.5635], ["Ga", 0.0002, 0.3335, 0.5642], ["N", 0.0, 0.5, 0.5491], ["N", 0.1667, 0.8333, 0.5491], ["N", 0.0, 0.0, 0.5491], ["N", 0.1667, 0.3333, 0.5491], ["N", 0.3333, 0.6667, 0.5491], ["N", 0.3333, 0.1667, 0.5491], ["N", 0.5, 0.5, 0.5491], ["N", 0.6667, 0.8333, 0.5491], ["N", 0.5, 0.0, 0.5491], ["N", 0.6667, 0.3333, 0.5491], ["N", 0.8333, 0.6667, 0.5491], ["N", 0.8333, 0.1667, 0.5491], ["Ga", 0.0, 0.5, 0.5058], ["Ga", 0.1667, 0.8333, 0.5058], ["Ga", 0.0, 0.0, 0.5058], ["Ga", 0.1667, 0.3333, 0.5058], ["Ga", 0.3333, 0.6667, 0.5058], ["Ga", 0.3333, 0.1667, 0.5058], ["Ga", 0.5, 0.5, 0.5058], ["Ga", 0.6667, 0.8333, 0.5058], ["Ga", 0.5, 0.0, 0.5058], ["Ga", 0.6667, 0.3333, 0.5058], ["Ga", 0.8333, 0.6667, 0.5058], ["Ga", 0.8333, 0.1667, 0.5058], ["N", 0.1667, 0.6667, 0.4916], ["N", 0.3333, 1.0, 0.4916], ["N", 0.1667, 0.1667, 0.4916], ["N", 0.3333, 0.5, 0.4916], ["N", 0.5, 0.8333, 0.4916], ["N", 0.5, 0.3333, 0.4916], ["N", 0.6667, 0.6667, 0.4916], ["N", 0.8333, 1.0, 0.4916], ["N", 0.6667, 0.1667, 0.4916], ["N", 0.8333, 0.5, 0.4916], ["N", 0.0, 0.8333, 0.4916], ["N", 1.0, 0.3333, 0.4916], ["Ga", 0.1667, 0.6667, 0.4483], ["Ga", 0.3333, 1.0, 0.4483], ["Ga", 0.1667, 0.1667, 0.4483], ["Ga", 0.3333, 0.5, 0.4483], ["Ga", 0.5, 0.8333, 0.4483], ["Ga", 0.5, 0.3333, 0.4483], ["Ga", 0.6667, 0.6667, 0.4483], ["Ga", 0.8333, 1.0, 0.4483], ["Ga", 0.6667, 0.1667, 0.4483], ["Ga", 0.8333, 0.5, 0.4483], ["Ga", 0.0, 0.8333, 0.4483], ["Ga", 1.0, 0.3333, 0.4483], ["N", 0.0, 0.5, 0.4342], ["N", 0.1667, 0.8333, 0.4342], ["N", 0.0, 0.0, 0.4342], ["N", 0.1667, 0.3333, 0.4342], ["N", 0.3333, 0.6667, 0.4342], ["N", 0.3333, 0.1667, 0.4342], ["N", 0.5, 0.5, 0.4342], ["N", 0.6667, 0.8333, 0.4342], ["N", 0.5, 0.0, 0.4342], ["N", 0.6667, 0.3333, 0.4342], ["N", 0.8333, 0.6667, 0.4342], ["N", 0.8333, 0.1667, 0.4342], ["Ga", 0.0, 0.5, 0.3909], ["Ga", 0.1667, 0.8333, 0.3909], ["Ga", 0.0, 0.0, 0.3909], ["Ga", 0.1667, 0.3333, 0.3909], ["Ga", 0.3333, 0.6667, 0.3909], ["Ga", 0.3333, 0.1667, 0.3909], ["Ga", 0.5, 0.5, 0.3909], ["Ga", 0.6667, 0.8333, 0.3909], ["Ga", 0.5, 0.0, 0.3909], ["Ga", 0.6667, 0.3333, 0.3909], ["Ga", 0.8333, 0.6667, 0.3909], ["Ga", 0.8333, 0.1667, 0.3909], ["N", 0.1667, 0.6667, 0.3767], ["N", 0.3333, 1.0, 0.3767], ["N", 0.1667, 0.1667, 0.3767], ["N", 0.3333, 0.5, 0.3767], ["N", 0.5, 0.8333, 0.3767], ["N", 0.5, 0.3333, 0.3767], ["N", 0.6667, 0.6667, 0.3767], ["N", 0.8333, 1.0, 0.3767], ["N", 0.6667, 0.1667, 0.3767], ["N", 0.8333, 0.5, 0.3767], ["N", 0.0, 0.8333, 0.3767], ["N", 1.0, 0.3333, 0.3767], ["H", 0.3333, 1.0, 0.3542], ["H", 0.1667, 0.1667, 0.3542], ["H", 0.3333, 0.5, 0.3542], ["H", 0.5, 0.8333, 0.3542], ["H", 0.6667, 0.6667, 0.3542], ["H", 0.6667, 0.1667, 0.3542], ["H", 0.8333, 0.5, 0.3542], ["H", 0.0, 0.8333, 0.3542], ["H", 1.0, 0.3333, 0.3542], ["Ga", 0.0089, 0.4998, 0.9997], ["Ga", 0.161, 0.831, 0.9995], ["Ga", 0.0014, 0.0016, 0.0086], ["Ga", 0.1636, 0.3291, 0.9995], ["Ga", 0.3403, 0.667, 0.9964], ["Ga", 0.3374, 0.1676, 0.9993], ["Ga", 0.4999, 0.4984, 0.0001], ["Ga", 0.6696, 0.8376, 0.0006], ["Ga", 0.4969, 0.9982, 0.003], ["Ga", 0.6693, 0.3328, 0.9995], ["Ga", 0.8293, 0.6644, 0.9988], ["Ga", 0.8322, 0.1695, 0.0017], ["N", 0.1738, 0.67, 0.0128], ["N", 0.3278, 0.9985, 0.0146], ["N", 0.1716, 0.1667, 0.0148], ["N", 0.3308, 0.4974, 0.0132], ["N", 0.5001, 0.8312, 0.0146], ["N", 0.5018, 0.3323, 0.0142], ["N", 0.6666, 0.6681, 0.0142], ["N", 0.8355, 0.0037, 0.0155], ["N", 0.6645, 0.1665, 0.0155], ["N", 0.8393, 0.5017, 0.0133], ["N", 0.9953, 0.8307, 0.015], ["N", 0.0011, 0.3325, 0.0152], ["Ga", 0.1686, 0.6671, 0.0564], ["Ga", 0.3321, 0.0001, 0.0574], ["Ga", 0.1698, 0.1692, 0.0583], ["Ga", 0.3331, 0.5005, 0.0565], ["Ga", 0.4989, 0.8318, 0.0573], ["Ga", 0.5006, 0.3333, 0.0571], ["Ga", 0.6668, 0.6667, 0.0571], ["Ga", 0.8316, 0.0003, 0.0587], ["Ga", 0.6662, 0.1674, 0.0579], ["Ga", 0.8343, 0.5, 0.0566], ["Ga", 0.9992, 0.8306, 0.0583], ["Ga", 0.0005, 0.3338, 0.0576], ["N", 0.0, 0.5, 0.0716], ["N", 0.1667, 0.8333, 0.0716], ["N", 0.0, 0.0, 0.0716], ["N", 0.1667, 0.3333, 0.0716], ["N", 0.3333, 0.6667, 0.0716], ["N", 0.3333, 0.1667, 0.0716], ["N", 0.5, 0.5, 0.0716], ["N", 0.6667, 0.8333, 0.0716], ["N", 0.5, 0.0, 0.0716], ["N", 0.6667, 0.3333, 0.0716], ["N", 0.8333, 0.6667, 0.0716], ["N", 0.8333, 0.1667, 0.0716], ["Ga", 0.0, 0.5, 0.1149], ["Ga", 0.1667, 0.8333, 0.1149], ["Ga", 0.0, 0.0, 0.1149], ["Ga", 0.1667, 0.3333, 0.1149], ["Ga", 0.3333, 0.6667, 0.1149], ["Ga", 0.3333, 0.1667, 0.1149], ["Ga", 0.5, 0.5, 0.1149], ["Ga", 0.6667, 0.8333, 0.1149], ["Ga", 0.5, 0.0, 0.1149], ["Ga", 0.6667, 0.3333, 0.1149], ["Ga", 0.8333, 0.6667, 0.1149], ["Ga", 0.8333, 0.1667, 0.1149], ["N", 0.1667, 0.6667, 0.1291], ["N", 0.3333, 1.0, 0.1291], ["N", 0.1667, 0.1667, 0.1291], ["N", 0.3333, 0.5, 0.1291], ["N", 0.5, 0.8333, 0.1291], ["N", 0.5, 0.3333, 0.1291], ["N", 0.6667, 0.6667, 0.1291], ["N", 0.8333, 1.0, 0.1291], ["N", 0.6667, 0.1667, 0.1291], ["N", 0.8333, 0.5, 0.1291], ["N", 0.0, 0.8333, 0.1291], ["N", 1.0, 0.3333, 0.1291], ["Ga", 0.1667, 0.6667, 0.1724], ["Ga", 0.3333, 1.0, 0.1724], ["Ga", 0.1667, 0.1667, 0.1724], ["Ga", 0.3333, 0.5, 0.1724], ["Ga", 0.5, 0.8333, 0.1724], ["Ga", 0.5, 0.3333, 0.1724], ["Ga", 0.6667, 0.6667, 0.1724], ["Ga", 0.8333, 1.0, 0.1724], ["Ga", 0.6667, 0.1667, 0.1724], ["Ga", 0.8333, 0.5, 0.1724], ["Ga", 0.0, 0.8333, 0.1724], ["Ga", 1.0, 0.3333, 0.1724], ["N", 0.0, 0.5, 0.1865], ["N", 0.1667, 0.8333, 0.1865], ["N", 0.0, 0.0, 0.1865], ["N", 0.1667, 0.3333, 0.1865], ["N", 0.3333, 0.6667, 0.1865], ["N", 0.3333, 0.1667, 0.1865], ["N", 0.5, 0.5, 0.1865], ["N", 0.6667, 0.8333, 0.1865], ["N", 0.5, 0.0, 0.1865], ["N", 0.6667, 0.3333, 0.1865], ["N", 0.8333, 0.6667, 0.1865], ["N", 0.8333, 0.1667, 0.1865], ["Ga", 0.0, 0.5, 0.2298], ["Ga", 0.1667, 0.8333, 0.2298], ["Ga", 0.0, 0.0, 0.2298], ["Ga", 0.1667, 0.3333, 0.2298], ["Ga", 0.3333, 0.6667, 0.2298], ["Ga", 0.3333, 0.1667, 0.2298], ["Ga", 0.5, 0.5, 0.2298], ["Ga", 0.6667, 0.8333, 0.2298], ["Ga", 0.5, 0.0, 0.2298], ["Ga", 0.6667, 0.3333, 0.2298], ["Ga", 0.8333, 0.6667, 0.2298], ["Ga", 0.8333, 0.1667, 0.2298], ["N", 0.1667, 0.6667, 0.244], ["N", 0.3333, 1.0, 0.244], ["N", 0.1667, 0.1667, 0.244], ["N", 0.3333, 0.5, 0.244], ["N", 0.5, 0.8333, 0.244], ["N", 0.5, 0.3333, 0.244], ["N", 0.6667, 0.6667, 0.244], ["N", 0.8333, 1.0, 0.244], ["N", 0.6667, 0.1667, 0.244], ["N", 0.8333, 0.5, 0.244], ["N", 0.0, 0.8333, 0.244], ["N", 1.0, 0.3333, 0.244], ["H", 0.3333, 1.0, 0.2666], ["H", 0.1667, 0.1667, 0.2666], ["H", 0.3333, 0.5, 0.2666], ["H", 0.5, 0.8333, 0.2666], ["H", 0.6667, 0.6667, 0.2666], ["H", 0.6667, 0.1667, 0.2666], ["H", 0.8333, 0.5, 0.2666], ["H", 0.0, 0.8333, 0.2666], ["H", 1.0, 0.3333, 0.2666], ["O", 0.1918, 0.452, 0.7165], ["O", 0.8584, 0.8681, 0.7312], ["O", 0.9963, 0.4878, 0.8438], ["O", 0.7519, 0.8046, 0.7967], ["O", 0.7838, 0.1463, 0.9001], ["O", 0.5828, 0.8542, 0.9047], ["Lu", 0.6377, 0.1428, 0.6874], ["Lu", 0.6391, 0.017, 0.9363], ["O", 0.2611, 0.7321, 0.7257], ["Lu", 0.8395, 0.9729, 0.6938], ["O", 0.6782, 0.3292, 0.6605], ["O", 0.6848, 0.8675, 0.9608], ["Lu", 0.9613, 0.8449, 0.9283], ["O", 0.1827, 0.3346, 0.662], ["O", 0.365, 0.6612, 0.9554], ["O", 0.4945, 0.5214, 0.6599], ["O", 0.0026, 0.1523, 0.7158], ["Lu", 0.8056, 0.9714, 0.8826], ["O", 0.9639, 0.1252, 0.7826], ["Lu", 0.7483, 0.419, 0.7442], ["Lu", 0.4585, 0.8622, 0.8701], ["O", 0.0834, 0.9105, 0.7837], ["O", 0.7011, 0.55, 0.7164], ["Lu", 0.8653, 0.5048, 0.9364], ["Lu", 0.5296, 0.3937, 0.8074], ["Lu", 0.6164, 0.1601, 0.8085], ["O", 0.4773, 0.9928, 0.9631], ["Lu", 0.3128, 0.4126, 0.7526], ["O", 0.343, 0.2312, 0.8359], ["O", 0.1314, 0.8405, 0.9598], ["Lu", 0.8461, 0.1785, 0.7519], ["O", 0.3406, 0.1702, 0.9572], ["O", 0.1071, 0.6561, 0.788], ["O", 0.8291, 0.1516, 0.6636], ["O", 0.2548, 0.2158, 0.7715], ["O", 0.9412, 0.6725, 0.9042], ["O", 0.9943, 0.4965, 0.6622], ["O", 0.2584, 0.7018, 0.8888], ["O", 0.2115, 0.3805, 0.8382], ["Lu", 0.0427, 0.0354, 0.7517], ["Lu", 0.7205, 0.5909, 0.8777], ["Lu", 0.8098, 0.3177, 0.8709], ["O", 0.127, 0.8043, 0.6626], ["O", 0.6789, 0.3463, 0.9592], ["O", 0.4845, 0.5385, 0.7813], ["Lu", 0.2003, 0.553, 0.9237], ["O", 0.1561, 0.4252, 0.7772], ["Lu", 0.3196, 0.0664, 0.868], ["O", 0.6828, 0.358, 0.8329], ["O", 0.8954, 0.3523, 0.7217], ["O", 0.1277, 0.2775, 0.961], ["O", 0.4446, 0.0142, 0.8982], ["O", 0.1859, 0.0095, 0.7225], ["Lu", 0.3776, 0.5637, 0.6909], ["Lu", 0.0648, 0.6744, 0.8706], ["O", 0.811, 0.1686, 0.962], ["Lu", 0.8704, 0.5071, 0.8087], ["Lu", 0.6887, 0.6806, 0.7505], ["O", 0.7066, 0.4094, 0.8997], ["Lu", 0.5691, 0.6875, 0.9339], ["O", 0.9721, 0.6297, 0.7311], ["Lu", 0.316, 0.8454, 0.6828], ["O", 0.3694, 0.2425, 0.8972], ["O", 0.0045, 0.0142, 0.6625], ["O", 0.8774, 0.6548, 0.8428], ["O", 0.9697, 0.0606, 0.9188], ["Lu", 0.7926, 0.0125, 0.8131], ["O", 0.5104, 0.4991, 0.9603], ["Lu", 0.3614, 0.3988, 0.8712], ["O", 0.7751, 0.1651, 0.8372], ["Lu", 0.0113, 0.334, 0.6852], ["O", 0.3366, 0.683, 0.6612], ["O", 0.9653, 0.0229, 0.841], ["O", 0.445, 0.0118, 0.8363], ["Lu", 0.4019, 0.1454, 0.7422], ["O", 0.978, 0.4371, 0.9042], ["O", 0.5026, 0.9818, 0.6582], ["Lu", 0.1961, 0.1645, 0.6865], ["O", 0.5902, 0.2666, 0.7171], ["O", 0.2078, 0.3768, 0.9057], ["O", 0.1648, 0.9817, 0.906], ["O", 0.4471, 0.0026, 0.7137], ["O", 0.3602, 0.7201, 0.8245], ["Lu", 0.5571, 0.3971, 0.6853], ["O", 0.6447, 0.8703, 0.8468], ["Lu", 0.3144, 0.9773, 0.9365], ["Lu", 0.1913, 0.1876, 0.9261], ["O", 0.511, 0.6954, 0.7277], ["O", 0.3694, 0.3322, 0.7141], ["O", 0.3646, 0.1869, 0.6615], ["O", 0.7029, 0.0283, 0.7184], ["O", 0.3593, 0.9492, 0.7687], ["Lu", 0.5473, 0.6942, 0.8174], ["O", 0.5505, 0.5413, 0.8434], ["O", 0.032, 0.4906, 0.9592], ["O", 0.839, 0.3406, 0.7787], ["O", 0.8032, 0.6692, 0.6594], ["O", 0.7785, 0.7824, 0.9006], ["Lu", 0.5283, 0.3582, 0.931], ["O", 0.6569, 0.0241, 0.7787], ["O", 0.5476, 0.2588, 0.7764], ["O", 0.8332, 0.6689, 0.9583], ["O", 0.1527, 0.87, 0.8447], ["Lu", 0.9628, 0.2571, 0.9301], ["Lu", 0.5019, 0.8887, 0.7427], ["Lu", 0.0889, 0.5249, 0.7452], ["O", 0.5284, 0.525, 0.9023], ["Lu", 0.9524, 0.8426, 0.8206], ["O", 0.7392, 0.5472, 0.7803], ["Lu", 0.1712, 0.5224, 0.8176], ["Lu", 0.1449, 0.8205, 0.7476], ["Lu", 0.1518, 0.2005, 0.8143], ["Lu", 0.2779, 0.8572, 0.8096], ["Lu", 0.9362, 0.6337, 0.6841]]}, "definitions": "The barrier for holes is the channel's valence edge less the insulator's, and that for electrons is the insulator's conduction edge less the channel's. By our own rule, the glass's valence edge passes over one filled level for every 20 anions, which in oxides usually puts it 0.2 to 0.7 eV under the highest, and with nitrogen can put it further. Its conduction edge passes over up to as many empty levels that are spread over fewer than ten atoms.", "run_times": ["r²SCAN and HSE06 on the channel's crystal (4 atoms): 11 s on 16 vCPUs (Intel Xeon).", "melt, quench and vibrations of the glass with PET-MAD, 6 runs (100 atoms): 776 to 1,995 s each on 4 vCPUs (AMD EPYC, Intel Xeon).", "r²SCAN relaxation of the glass in the DFT code, 6 runs (100 atoms): 135 to 831 s each on 16 vCPUs (AMD EPYC).", "levels of the glass in the DFT code, once with HSE06 and twice with dielectric-dependent PBE0, 6 runs (100 atoms): 531 to 915 s each on 16 vCPUs (AMD EPYC, Intel Xeon).", "melt and quench of the insulator on the channel with PET-MAD, 10 runs (282 atoms): 927 to 1,490 s each on 16 vCPUs (AMD EPYC, Intel Xeon).", "r²SCAN relaxation of the stack in the DFT code, 10 runs (372 atoms): 522 to 784 s each on 16 vCPUs (AMD EPYC, Intel Xeon)."]}